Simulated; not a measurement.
{"formula": "MgGa2GeN4", "space_group": "I-42m", "property": "relaxed structure and formation energy", "method": {"name": "r²SCAN", "program": "dft", "known_error": "On compounds other than oxides and halides in our tests, it missed measured formation enthalpies by 0.06 eV per atom and volumes by 1.6% on average. Its competing phases and elements may have used one too. Put on one zero, their energies agreed within 0.13 meV per atom in nine of ten, but about one magnetic run in fifty ended in another state."}, "notes": ["A learned potential took the relaxation's first steps, and DFT finished it. No distortion of lower symmetry was looked for, except any that an order of spins or orbitals brings, so the crystal may be unstable against one.", "The hull is built from a list of measured and predicted phases of these elements, in the same method. Most of those were relaxed by a learned potential and then loosely by DFT, which in a few left the potential's cell as it was.", "Our list of phases has no other structure of this formula, so none was compared.", "The gap in r²SCAN is typically 20 to 30% too narrow, by our tests."], "structure": {"cell": {"a": 4.574, "c": 8.815}, "sites": [["Mg", "2a", 0, 0, 0], ["Ga", "4d", 0, 0.5, 0.25], ["Ge", "2b", 0, 0, 0.5], ["N", "8i", 0.2319, 0.2319, 0.3742]], "relaxed_in": "r²SCAN", "before_relaxation": {"source": "a calculated one from the Alexandria database", "space_group": "I-42m", "cell": {"a": 4.621, "c": 8.899}, "sites": [["Mg", "2a", 0, 0, 0], ["Ga", "4d", 0, 0.5, 0.25], ["Ge", "2b", 0, 0, 0.5], ["N", "8i", 0.2322, 0.2322, 0.3743]]}}, "values": {"formation_energy_eV_per_atom": -0.67, "energy_above_hull_meV_per_atom": 24, "cohesive_energy_eV_per_atom": 4.47, "band_gap_eV": 2.62, "gap_is_direct": true, "least_direct_gap_eV": 2.62, "density_g_per_cm3": 5.27, "volume_Å3_per_atom": 11.53, "magnetic_order": "none", "dimensions_of_bonding": 3, "is_polar": false, "nearest_neighbours_Å": {"Ge–N": 1.87, "Ga–N": 1.96, "Mg–N": 2.06}, "neighbours": {"Mg": "4 N at 2.06 Å [MgN₄ tetrahedron, angles 107 to 115°]", "Ga": "4 N at 1.96 Å [GaN₄ tetrahedron]", "Ge": "4 N at 1.87 Å [GeN₄ tetrahedron]", "N": "1 Ge at 1.87 Å, 2 Ga at 1.96 Å and 1 Mg at 2.06 Å"}, "shortest_distances_of_other_pairs_Å": {"Mg–Ga": 3.18, "Ga–Ge": 3.18, "Mg–Ge": 3.23, "Ga–Ga": 3.23}, "lowest_mixture_of_other_formulas": [{"formula": "GaN", "space_group": "P6_3mc", "share_of_atoms": 0.5, "formation_energy_eV_per_atom": -0.653, "structure_is_from": "the Materials Project"}, {"formula": "MgGeN2", "space_group": "Pna2_1", "share_of_atoms": 0.5, "formation_energy_eV_per_atom": -0.734, "structure_is_from": "the Materials Project"}], "energy_above_that_mixture_meV_per_atom": 24}, "notes_on_the_results": {"notes": ["Through its 4 N, Mg shares corners with 8 Ga and 4 Ge. Through its 4 N, Ga shares corners with 4 Mg, 4 Ga (Ga–N–Ga 112°) and 4 Ge. Through its 4 N, Ge shares corners with 4 Mg and 8 Ga.", "The formation energy is relative to hcp Mg, α-Ga, diamond Ge and N₂ molecules.", "No moments survive from a start with parallel spins.", "The band gap is direct, at Γ."]}, "run_times": {"relaxation_and_ground_state": ["The learned potential PET-MAD, first guess at the structure, which DFT may not use (8 atoms): 12 s on 4 vCPUs (AMD EPYC).", "r²SCAN single point, 2 runs (8 atoms): 8 s (5×5×5 k-mesh, spin-polarised) and 8 s (432 k-points) on 4 vCPUs (AMD EPYC).", "r²SCAN relaxation (8 atoms, 5×5×5 k-mesh, 5 steps): 8 s on 4 vCPUs (AMD EPYC).", "r²SCAN single point with band energies, 2 runs (8 atoms, 5×5×5 k-mesh): 6 s (bands at 3 k-points) and 7 s (bands at 70 k-points) on 4 vCPUs (AMD EPYC).", "Together these used 3.3 vCPU-minutes."]}}